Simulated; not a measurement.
{"material": "amorphous Dy₂Si₂O₇ on GaN", "family": "amorphous insulators on GaN and silicon carbide", "design": {"channel": "GaN", "host": "Dy", "guest": "Si", "share": 0.5, "nitrogen": 0}, "what": "one periodic stack of amorphous Dy₂Si₂O₇ and GaN(0001), with two interfaces", "formula": "Dy20Ga120H18N120O79Si20", "method": "Quenched from the melt with the learned potential PET-MAD, and partly relaxed in r²SCAN (our DFT code) with the channel's inner planes held. The barriers use this stack's line-up, HSE06 edges for the channel, and dielectric-dependent PBE0 edges for the vibrating glass. The channel is two mirrored halves, whose backs are capped with hydrogen and face each other across a gap.", "check_against_measurements": {"summary": "Barriers for holes were compared with 18 photoemission values from three groups, mostly of simple oxides on GaN. A change of insulator within one group's values was 0.63 eV off, against 1.03 eV for predicting no change, but among the metal oxides alone it was hardly better than predicting no change. Barriers for electrons failed the same check (1.6 eV off, no better than no change), and oxynitrides, the interface's own dipole and the other properties are unchecked.", "properties": {"barrier for holes": {"bar": "missed, with an error in a change of 0.63 eV, where 0.5 was allowed and predicting no change gives 1.03", "least_change_taken_as_resolved": "0.65 eV"}}, "failed": {"barrier for electrons": "an error in a change of 1.63 eV, against a bar of 0.50 and 1.60 for predicting no change"}}, "known_limit": "Against 12 measured cases on GaN and SiC, ten of this method's conduction edges were within about 0.8 eV, as often high as low. MgO's was about 3 eV too low, and that of an oxide of Al and Ti 1.5 eV too high. So a change in the barrier for electrons between insulators was no better than predicting none. Where our DFT code holds a lanthanide's 4f shell in the core, it uses pslibrary's PAW files with an added f projector. That projector was set by agreement with VASP, so a repeat in VASP isn't wholly independent.", "caveats": ["The learned potential treated Dy as Y. DFT has Dy with its 4f shell in the core, so the edges leave out any 4f levels.", "By our own rule, a cell is partly crystallised if its cations' strongest Bragg peak is over half a perfect crystal's. Glassy ones have 0.15 to 0.4 of it, and some lie between.", "The hybrid's gaps of these glasses can miss those of real films by about 2 eV either way. Silica's is 9.9 eV against a measured 8.9 (Afanas'ev and Stesmans, 2000), and MgO's barriers on GaN are 2.3 eV for holes and 0.1 for electrons, against a measured 1.2 and 2.8 (Supardan and colleagues, 2019)."], "against_photoemission": "This very pair wasn't compared. In the check's SiO₂ on GaN, the barrier for holes is within 0.1 eV of the median of 2 series of measurements (whose values span 1.2 eV). This design may miss by another amount.", "quench_ps": 13.8, "partly_crystallised": false, "strongest_bragg_peak_of_the_cations": 0.24, "barriers_ev": {"electrons": 2.83, "holes": 1.276}, "r2scan_gap_at_one_k_point_ev": 2.054, "largest_force_left_ev_angstrom": 0.05, "structure_from_learned_potential": {"lattice_angstrom": [[9.567, 5.524, 0.0], [-9.567, 5.524, 0.0], [0.0, 0.0, 45.634]], "sites_fractional": [["Ga", 0.0015, 0.5038, 0.6127], ["Ga", 0.1636, 0.8373, 0.6133], ["Ga", 0.9986, 0.9977, 0.618], ["Ga", 0.1671, 0.3312, 0.6179], ["Ga", 0.33, 0.6676, 0.6129], ["Ga", 0.3385, 0.1747, 0.6166], ["Ga", 0.5012, 0.5094, 0.6145], ["Ga", 0.6659, 0.8402, 0.6148], ["Ga", 0.4966, 0.0014, 0.6124], ["Ga", 0.6682, 0.332, 0.6136], ["Ga", 0.8301, 0.6627, 0.6137], ["Ga", 0.8333, 0.1694, 0.6122], ["N", 0.1657, 0.6715, 0.5989], ["N", 0.331, 0.0046, 0.601], ["N", 0.1668, 0.1648, 0.6026], ["N", 0.3302, 0.4989, 0.6014], ["N", 0.4973, 0.8333, 0.6], ["N", 0.5041, 0.3419, 0.6011], ["N", 0.669, 0.6749, 0.6005], ["N", 0.836, 0.0025, 0.6009], ["N", 0.6662, 0.1668, 0.5988], ["N", 0.8326, 0.4981, 0.5998], ["N", 0.9951, 0.8323, 0.6011], ["N", 0.0029, 0.3358, 0.6014], ["Ga", 0.1667, 0.6675, 0.557], ["Ga", 0.3328, 0.001, 0.5579], ["Ga", 0.1665, 0.1661, 0.5593], ["Ga", 0.3324, 0.4989, 0.5583], ["Ga", 0.5, 0.8331, 0.5575], ["Ga", 0.5003, 0.3343, 0.5582], ["Ga", 0.667, 0.668, 0.5579], ["Ga", 0.8342, 0.9997, 0.5581], ["Ga", 0.6669, 0.167, 0.5569], ["Ga", 0.8331, 0.4996, 0.5573], ["Ga", 0.9991, 0.8338, 0.5581], ["Ga", 0.0013, 0.3338, 0.5581], ["N", 0.0, 0.5, 0.5439], ["N", 0.1667, 0.8333, 0.5439], ["N", 0.0, 0.0, 0.5439], ["N", 0.1667, 0.3333, 0.5439], ["N", 0.3333, 0.6667, 0.5439], ["N", 0.3333, 0.1667, 0.5439], ["N", 0.5, 0.5, 0.5439], ["N", 0.6667, 0.8333, 0.5439], ["N", 0.5, 0.0, 0.5439], ["N", 0.6667, 0.3333, 0.5439], ["N", 0.8333, 0.6667, 0.5439], ["N", 0.8333, 0.1667, 0.5439], ["Ga", 0.0, 0.5, 0.501], ["Ga", 0.1667, 0.8333, 0.501], ["Ga", 0.0, 0.0, 0.501], ["Ga", 0.1667, 0.3333, 0.501], ["Ga", 0.3333, 0.6667, 0.501], ["Ga", 0.3333, 0.1667, 0.501], ["Ga", 0.5, 0.5, 0.501], ["Ga", 0.6667, 0.8333, 0.501], ["Ga", 0.5, 0.0, 0.501], ["Ga", 0.6667, 0.3333, 0.501], ["Ga", 0.8333, 0.6667, 0.501], ["Ga", 0.8333, 0.1667, 0.501], ["N", 0.1667, 0.6667, 0.487], ["N", 0.3333, 1.0, 0.487], ["N", 0.1667, 0.1667, 0.487], ["N", 0.3333, 0.5, 0.487], ["N", 0.5, 0.8333, 0.487], ["N", 0.5, 0.3333, 0.487], ["N", 0.6667, 0.6667, 0.487], ["N", 0.8333, 1.0, 0.487], ["N", 0.6667, 0.1667, 0.487], ["N", 0.8333, 0.5, 0.487], ["N", 0.0, 0.8333, 0.487], ["N", 1.0, 0.3333, 0.487], ["Ga", 0.1667, 0.6667, 0.4441], ["Ga", 0.3333, 1.0, 0.4441], ["Ga", 0.1667, 0.1667, 0.4441], ["Ga", 0.3333, 0.5, 0.4441], ["Ga", 0.5, 0.8333, 0.4441], ["Ga", 0.5, 0.3333, 0.4441], ["Ga", 0.6667, 0.6667, 0.4441], ["Ga", 0.8333, 1.0, 0.4441], ["Ga", 0.6667, 0.1667, 0.4441], ["Ga", 0.8333, 0.5, 0.4441], ["Ga", 0.0, 0.8333, 0.4441], ["Ga", 1.0, 0.3333, 0.4441], ["N", 0.0, 0.5, 0.4301], ["N", 0.1667, 0.8333, 0.4301], ["N", 0.0, 0.0, 0.4301], ["N", 0.1667, 0.3333, 0.4301], ["N", 0.3333, 0.6667, 0.4301], ["N", 0.3333, 0.1667, 0.4301], ["N", 0.5, 0.5, 0.4301], ["N", 0.6667, 0.8333, 0.4301], ["N", 0.5, 0.0, 0.4301], ["N", 0.6667, 0.3333, 0.4301], ["N", 0.8333, 0.6667, 0.4301], ["N", 0.8333, 0.1667, 0.4301], ["Ga", 0.0, 0.5, 0.3872], ["Ga", 0.1667, 0.8333, 0.3872], ["Ga", 0.0, 0.0, 0.3872], ["Ga", 0.1667, 0.3333, 0.3872], ["Ga", 0.3333, 0.6667, 0.3872], ["Ga", 0.3333, 0.1667, 0.3872], ["Ga", 0.5, 0.5, 0.3872], ["Ga", 0.6667, 0.8333, 0.3872], ["Ga", 0.5, 0.0, 0.3872], ["Ga", 0.6667, 0.3333, 0.3872], ["Ga", 0.8333, 0.6667, 0.3872], ["Ga", 0.8333, 0.1667, 0.3872], ["N", 0.1667, 0.6667, 0.3732], ["N", 0.3333, 1.0, 0.3732], ["N", 0.1667, 0.1667, 0.3732], ["N", 0.3333, 0.5, 0.3732], ["N", 0.5, 0.8333, 0.3732], ["N", 0.5, 0.3333, 0.3732], ["N", 0.6667, 0.6667, 0.3732], ["N", 0.8333, 1.0, 0.3732], ["N", 0.6667, 0.1667, 0.3732], ["N", 0.8333, 0.5, 0.3732], ["N", 0.0, 0.8333, 0.3732], ["N", 1.0, 0.3333, 0.3732], ["H", 0.3333, 1.0, 0.3508], ["H", 0.1667, 0.1667, 0.3508], ["H", 0.3333, 0.5, 0.3508], ["H", 0.5, 0.8333, 0.3508], ["H", 0.6667, 0.6667, 0.3508], ["H", 0.6667, 0.1667, 0.3508], ["H", 0.8333, 0.5, 0.3508], ["H", 0.0, 0.8333, 0.3508], ["H", 1.0, 0.3333, 0.3508], ["Ga", 0.9948, 0.4884, 0.9997], ["Ga", 0.1701, 0.8309, 0.996], ["Ga", 0.9972, 0.9957, 0.9977], ["Ga", 0.1661, 0.3278, 0.998], ["Ga", 0.337, 0.6644, 0.0018], ["Ga", 0.3272, 0.1584, 0.0023], ["Ga", 0.496, 0.4962, 0.0018], ["Ga", 0.6661, 0.8305, 0.0019], ["Ga", 0.5009, 0.9984, 0.0008], ["Ga", 0.661, 0.3338, 0.003], ["Ga", 0.8343, 0.666, 0.9971], ["Ga", 0.8371, 0.1627, 0.0047], ["N", 0.1639, 0.66, 0.012], ["N", 0.3338, 0.9948, 0.0142], ["N", 0.1603, 0.1592, 0.0138], ["N", 0.3306, 0.4957, 0.0148], ["N", 0.5023, 0.8338, 0.0156], ["N", 0.4943, 0.3291, 0.0161], ["N", 0.6666, 0.6637, 0.0131], ["N", 0.833, 0.9922, 0.0154], ["N", 0.6679, 0.168, 0.0141], ["N", 0.8325, 0.4998, 0.0133], ["N", 0.0021, 0.8313, 0.0117], ["N", 0.003, 0.33, 0.0153], ["Ga", 0.1661, 0.6664, 0.0559], ["Ga", 0.3328, 0.9986, 0.0568], ["Ga", 0.1649, 0.1658, 0.0565], ["Ga", 0.3324, 0.4988, 0.0571], ["Ga", 0.5005, 0.8336, 0.0578], ["Ga", 0.4988, 0.3327, 0.058], ["Ga", 0.6673, 0.6662, 0.0566], ["Ga", 0.8341, 0.9982, 0.0577], ["Ga", 0.6662, 0.1666, 0.0574], ["Ga", 0.8341, 0.5011, 0.0566], ["Ga", 0.0009, 0.8336, 0.0553], ["Ga", 0.002, 0.3342, 0.0574], ["N", 0.0, 0.5, 0.0709], ["N", 0.1667, 0.8333, 0.0709], ["N", 0.0, 0.0, 0.0709], ["N", 0.1667, 0.3333, 0.0709], ["N", 0.3333, 0.6667, 0.0709], ["N", 0.3333, 0.1667, 0.0709], ["N", 0.5, 0.5, 0.0709], ["N", 0.6667, 0.8333, 0.0709], ["N", 0.5, 0.0, 0.0709], ["N", 0.6667, 0.3333, 0.0709], ["N", 0.8333, 0.6667, 0.0709], ["N", 0.8333, 0.1667, 0.0709], ["Ga", 0.0, 0.5, 0.1138], ["Ga", 0.1667, 0.8333, 0.1138], ["Ga", 0.0, 0.0, 0.1138], ["Ga", 0.1667, 0.3333, 0.1138], ["Ga", 0.3333, 0.6667, 0.1138], ["Ga", 0.3333, 0.1667, 0.1138], ["Ga", 0.5, 0.5, 0.1138], ["Ga", 0.6667, 0.8333, 0.1138], ["Ga", 0.5, 0.0, 0.1138], ["Ga", 0.6667, 0.3333, 0.1138], ["Ga", 0.8333, 0.6667, 0.1138], ["Ga", 0.8333, 0.1667, 0.1138], ["N", 0.1667, 0.6667, 0.1279], ["N", 0.3333, 1.0, 0.1279], ["N", 0.1667, 0.1667, 0.1279], ["N", 0.3333, 0.5, 0.1279], ["N", 0.5, 0.8333, 0.1279], ["N", 0.5, 0.3333, 0.1279], ["N", 0.6667, 0.6667, 0.1279], ["N", 0.8333, 1.0, 0.1279], ["N", 0.6667, 0.1667, 0.1279], ["N", 0.8333, 0.5, 0.1279], ["N", 0.0, 0.8333, 0.1279], ["N", 1.0, 0.3333, 0.1279], ["Ga", 0.1667, 0.6667, 0.1707], ["Ga", 0.3333, 1.0, 0.1707], ["Ga", 0.1667, 0.1667, 0.1707], ["Ga", 0.3333, 0.5, 0.1707], ["Ga", 0.5, 0.8333, 0.1707], ["Ga", 0.5, 0.3333, 0.1707], ["Ga", 0.6667, 0.6667, 0.1707], ["Ga", 0.8333, 1.0, 0.1707], ["Ga", 0.6667, 0.1667, 0.1707], ["Ga", 0.8333, 0.5, 0.1707], ["Ga", 0.0, 0.8333, 0.1707], ["Ga", 1.0, 0.3333, 0.1707], ["N", 0.0, 0.5, 0.1848], ["N", 0.1667, 0.8333, 0.1848], ["N", 0.0, 0.0, 0.1848], ["N", 0.1667, 0.3333, 0.1848], ["N", 0.3333, 0.6667, 0.1848], ["N", 0.3333, 0.1667, 0.1848], ["N", 0.5, 0.5, 0.1848], ["N", 0.6667, 0.8333, 0.1848], ["N", 0.5, 0.0, 0.1848], ["N", 0.6667, 0.3333, 0.1848], ["N", 0.8333, 0.6667, 0.1848], ["N", 0.8333, 0.1667, 0.1848], ["Ga", 0.0, 0.5, 0.2277], ["Ga", 0.1667, 0.8333, 0.2277], ["Ga", 0.0, 0.0, 0.2277], ["Ga", 0.1667, 0.3333, 0.2277], ["Ga", 0.3333, 0.6667, 0.2277], ["Ga", 0.3333, 0.1667, 0.2277], ["Ga", 0.5, 0.5, 0.2277], ["Ga", 0.6667, 0.8333, 0.2277], ["Ga", 0.5, 0.0, 0.2277], ["Ga", 0.6667, 0.3333, 0.2277], ["Ga", 0.8333, 0.6667, 0.2277], ["Ga", 0.8333, 0.1667, 0.2277], ["N", 0.1667, 0.6667, 0.2417], ["N", 0.3333, 1.0, 0.2417], ["N", 0.1667, 0.1667, 0.2417], ["N", 0.3333, 0.5, 0.2417], ["N", 0.5, 0.8333, 0.2417], ["N", 0.5, 0.3333, 0.2417], ["N", 0.6667, 0.6667, 0.2417], ["N", 0.8333, 1.0, 0.2417], ["N", 0.6667, 0.1667, 0.2417], ["N", 0.8333, 0.5, 0.2417], ["N", 0.0, 0.8333, 0.2417], ["N", 1.0, 0.3333, 0.2417], ["H", 0.3333, 1.0, 0.264], ["H", 0.1667, 0.1667, 0.264], ["H", 0.3333, 0.5, 0.264], ["H", 0.5, 0.8333, 0.264], ["H", 0.6667, 0.6667, 0.264], ["H", 0.6667, 0.1667, 0.264], ["H", 0.8333, 0.5, 0.264], ["H", 0.0, 0.8333, 0.264], ["H", 1.0, 0.3333, 0.264], ["O", 0.1598, 0.3313, 0.7829], ["Si", 0.1623, 0.6815, 0.6641], ["Si", 0.4741, 0.092, 0.8813], ["Si", 0.0864, 0.9122, 0.7601], ["Si", 0.6554, 0.5692, 0.6722], ["O", 0.8116, 0.1557, 0.6536], ["O", 0.2869, 0.4798, 0.8511], ["O", 0.9941, 0.6185, 0.9276], ["O", 0.4705, 0.5441, 0.8929], ["O", 0.3969, 0.5775, 0.768], ["O", 0.2938, 0.6649, 0.6525], ["Dy", 0.9755, 0.1523, 0.6838], ["O", 0.3382, 0.1722, 0.962], ["O", 0.8013, 0.0472, 0.9135], ["Si", 0.2407, 0.4437, 0.7581], ["Dy", 0.7311, 0.7921, 0.8392], ["Dy", 0.7798, 0.1516, 0.8728], ["O", 0.6719, 0.3078, 0.6541], ["O", 0.1609, 0.3152, 0.6577], ["Si", 0.0213, 0.8194, 0.873], ["O", 0.1919, 0.0565, 0.7764], ["O", 0.6766, 0.8606, 0.9569], ["O", 0.4078, 0.686, 0.7128], ["O", 0.436, 0.305, 0.9165], ["O", 0.7584, 0.3284, 0.8452], ["Dy", 0.9723, 0.188, 0.8039], ["O", 0.801, 0.6161, 0.6537], ["O", 0.4077, 0.6881, 0.9638], ["O", 0.8215, 0.6717, 0.9575], ["O", 0.0048, 0.3477, 0.6985], ["O", 0.1655, 0.5418, 0.92], ["Si", 0.5625, 0.6636, 0.7734], ["O", 0.3409, 0.782, 0.7896], ["Dy", 0.8632, 0.4289, 0.692], ["O", 0.1899, 0.283, 0.893], ["O", 0.168, 0.6694, 0.6987], ["O", 0.6099, 0.7721, 0.8003], ["O", 0.6173, 0.1963, 0.8995], ["O", 0.6664, 0.0304, 0.7007], ["O", 0.8729, 0.9544, 0.7159], ["Dy", 0.2776, 0.1191, 0.8249], ["O", 0.4842, 0.4611, 0.9618], ["Si", 0.5296, 0.2636, 0.6736], ["Dy", 0.238, 0.7801, 0.9165], ["Dy", 0.2994, 0.7633, 0.739], ["O", 0.9221, 0.8635, 0.7666], ["O", 0.9481, 0.8042, 0.9064], ["O", 0.8314, 0.1335, 0.965], ["O", 0.6142, 0.551, 0.7751], ["Si", 0.4743, 0.3161, 0.9507], ["O", 0.2029, 0.8443, 0.9575], ["O", 0.1205, 0.94, 0.7253], ["Si", 0.0034, 0.476, 0.9288], ["Si", 0.1611, 0.3203, 0.8602], ["O", 0.0137, 0.3229, 0.8555], ["O", 0.4514, 0.312, 0.808], ["O", 0.3987, 0.989, 0.744], ["Dy", 0.5259, 0.9131, 0.8194], ["O", 0.4556, 0.8121, 0.9153], ["O", 0.2546, 0.9092, 0.8228], ["O", 0.3449, 0.003, 0.9034], ["O", 0.7817, 0.0178, 0.8371], ["Dy", 0.2156, 0.1087, 0.9122], ["Si", 0.6568, 0.0319, 0.6651], ["Dy", 0.2296, 0.4859, 0.6928], ["Si", 0.8281, 0.9225, 0.7504], ["O", 0.1538, 0.5268, 0.7498], ["O", 0.1459, 0.8137, 0.6543], ["O", 0.3861, 0.208, 0.6556], ["O", 0.2639, 0.3691, 0.7289], ["O", 0.0936, 0.7193, 0.8746], ["O", 0.9405, 0.4161, 0.9615], ["O", 0.1404, 0.2025, 0.8364], ["Si", 0.8679, 0.6563, 0.9251], ["O", 0.5069, 0.1711, 0.7021], ["O", 0.7245, 0.4174, 0.7938], ["O", 0.5063, 0.7492, 0.8534], ["O", 0.5269, 0.2874, 0.7552], ["O", 0.6313, 0.1381, 0.7979], ["O", 0.5376, 0.0194, 0.8602], ["Dy", 0.726, 0.2219, 0.9399], ["O", 0.6562, 0.8863, 0.6545], ["O", 0.5886, 0.4203, 0.6886], ["O", 0.9622, 0.9942, 0.9564], ["O", 0.8344, 0.0508, 0.7676], ["Dy", 0.5775, 0.4141, 0.8778], ["O", 0.5187, 0.0227, 0.6521], ["Si", 0.2006, 0.7774, 0.8018], ["O", 0.8962, 0.3551, 0.9069], ["Dy", 0.9881, 0.5107, 0.8509], ["O", 0.9838, 0.9781, 0.658], ["O", 0.0795, 0.6235, 0.8119], ["O", 0.6169, 0.3168, 0.9618], ["Dy", 0.3225, 0.4803, 0.9297], ["O", 0.6622, 0.7855, 0.7481], ["Dy", 0.9558, 0.8033, 0.6921], ["Si", 0.5665, 0.3888, 0.7834], ["O", 0.5331, 0.9862, 0.9608], ["O", 0.5301, 0.5694, 0.6537], ["O", 0.1268, 0.9864, 0.8714], ["Dy", 0.6233, 0.142, 0.7422], ["O", 0.0198, 0.5376, 0.653], ["O", 0.9012, 0.3406, 0.7995], ["O", 0.9024, 0.7572, 0.8481], ["O", 0.7204, 0.6883, 0.6967], ["Dy", 0.3358, 0.1448, 0.7335], ["Si", 0.8297, 0.0078, 0.9458], ["Dy", 0.6129, 0.8003, 0.7004], ["O", 0.9211, 0.6144, 0.7184], ["Dy", 0.9445, 0.5142, 0.7612], ["O", 0.5731, 0.5616, 0.8443], ["Si", 0.4519, 0.5868, 0.8599], ["Si", 0.7422, 0.293, 0.8098], ["O", 0.1788, 0.3309, 0.959], ["Si", 0.5146, 0.8386, 0.9475], ["O", 0.8043, 0.339, 0.7359], ["O", 0.1147, 0.7836, 0.7706], ["O", 0.7491, 0.5358, 0.9053], ["O", 0.4285, 0.19, 0.863]]}, "structure_after_r2scan": {"lattice_angstrom": [[9.567, 5.524, 0.0], [-9.567, 5.524, 0.0], [0.0, 0.0, 45.634]], "sites_fractional": [["Ga", 0.0028, 0.5041, 0.6134], ["Ga", 0.1651, 0.8382, 0.6132], ["Ga", 0.0002, 0.998, 0.6184], ["Ga", 0.1683, 0.3315, 0.6182], ["Ga", 0.3314, 0.6687, 0.6133], ["Ga", 0.3419, 0.175, 0.6175], ["Ga", 0.5032, 0.509, 0.615], ["Ga", 0.6677, 0.8393, 0.6144], ["Ga", 0.4994, 0.0014, 0.613], ["Ga", 0.6706, 0.3319, 0.6137], ["Ga", 0.8325, 0.6632, 0.6139], ["Ga", 0.835, 0.1689, 0.6123], ["N", 0.1668, 0.6716, 0.5991], ["N", 0.334, 0.0054, 0.6014], ["N", 0.17, 0.1657, 0.6031], ["N", 0.3324, 0.5, 0.6019], ["N", 0.499, 0.8335, 0.6], ["N", 0.506, 0.3418, 0.6014], ["N", 0.6705, 0.6739, 0.6007], ["N", 0.8378, 0.0023, 0.6007], ["N", 0.6677, 0.1665, 0.5989], ["N", 0.8345, 0.4986, 0.5999], ["N", 0.9966, 0.8329, 0.601], ["N", 0.0041, 0.3363, 0.6015], ["Ga", 0.1667, 0.6675, 0.5572], ["Ga", 0.3334, 0.0014, 0.5582], ["Ga", 0.167, 0.1662, 0.5596], ["Ga", 0.3326, 0.4991, 0.5586], ["Ga", 0.5, 0.8332, 0.5576], ["Ga", 0.5004, 0.3343, 0.5585], ["Ga", 0.6672, 0.6678, 0.558], ["Ga", 0.8346, 0.9998, 0.5582], ["Ga", 0.6669, 0.1668, 0.557], ["Ga", 0.8334, 0.4997, 0.5575], ["Ga", 0.9991, 0.8339, 0.5582], ["Ga", 0.0015, 0.334, 0.5583], ["N", 0.0, 0.5, 0.5439], ["N", 0.1667, 0.8333, 0.5439], ["N", 0.0, 0.0, 0.5439], ["N", 0.1667, 0.3333, 0.5439], ["N", 0.3333, 0.6667, 0.5439], ["N", 0.3333, 0.1667, 0.5439], ["N", 0.5, 0.5, 0.5439], ["N", 0.6667, 0.8333, 0.5439], ["N", 0.5, 0.0, 0.5439], ["N", 0.6667, 0.3333, 0.5439], ["N", 0.8333, 0.6667, 0.5439], ["N", 0.8333, 0.1667, 0.5439], ["Ga", 0.0, 0.5, 0.501], ["Ga", 0.1667, 0.8333, 0.501], ["Ga", 0.0, 0.0, 0.501], ["Ga", 0.1667, 0.3333, 0.501], ["Ga", 0.3333, 0.6667, 0.501], ["Ga", 0.3333, 0.1667, 0.501], ["Ga", 0.5, 0.5, 0.501], ["Ga", 0.6667, 0.8333, 0.501], ["Ga", 0.5, 0.0, 0.501], ["Ga", 0.6667, 0.3333, 0.501], ["Ga", 0.8333, 0.6667, 0.501], ["Ga", 0.8333, 0.1667, 0.501], ["N", 0.1667, 0.6667, 0.487], ["N", 0.3333, 1.0, 0.487], ["N", 0.1667, 0.1667, 0.487], ["N", 0.3333, 0.5, 0.487], ["N", 0.5, 0.8333, 0.487], ["N", 0.5, 0.3333, 0.487], ["N", 0.6667, 0.6667, 0.487], ["N", 0.8333, 1.0, 0.487], ["N", 0.6667, 0.1667, 0.487], ["N", 0.8333, 0.5, 0.487], ["N", 0.0, 0.8333, 0.487], ["N", 1.0, 0.3333, 0.487], ["Ga", 0.1667, 0.6667, 0.4441], ["Ga", 0.3333, 1.0, 0.4441], ["Ga", 0.1667, 0.1667, 0.4441], ["Ga", 0.3333, 0.5, 0.4441], ["Ga", 0.5, 0.8333, 0.4441], ["Ga", 0.5, 0.3333, 0.4441], ["Ga", 0.6667, 0.6667, 0.4441], ["Ga", 0.8333, 1.0, 0.4441], ["Ga", 0.6667, 0.1667, 0.4441], ["Ga", 0.8333, 0.5, 0.4441], ["Ga", 0.0, 0.8333, 0.4441], ["Ga", 1.0, 0.3333, 0.4441], ["N", 0.0, 0.5, 0.4301], ["N", 0.1667, 0.8333, 0.4301], ["N", 0.0, 0.0, 0.4301], ["N", 0.1667, 0.3333, 0.4301], ["N", 0.3333, 0.6667, 0.4301], ["N", 0.3333, 0.1667, 0.4301], ["N", 0.5, 0.5, 0.4301], ["N", 0.6667, 0.8333, 0.4301], ["N", 0.5, 0.0, 0.4301], ["N", 0.6667, 0.3333, 0.4301], ["N", 0.8333, 0.6667, 0.4301], ["N", 0.8333, 0.1667, 0.4301], ["Ga", 0.0, 0.5, 0.3872], ["Ga", 0.1667, 0.8333, 0.3872], ["Ga", 0.0, 0.0, 0.3872], ["Ga", 0.1667, 0.3333, 0.3872], ["Ga", 0.3333, 0.6667, 0.3872], ["Ga", 0.3333, 0.1667, 0.3872], ["Ga", 0.5, 0.5, 0.3872], ["Ga", 0.6667, 0.8333, 0.3872], ["Ga", 0.5, 0.0, 0.3872], ["Ga", 0.6667, 0.3333, 0.3872], ["Ga", 0.8333, 0.6667, 0.3872], ["Ga", 0.8333, 0.1667, 0.3872], ["N", 0.1667, 0.6667, 0.3732], ["N", 0.3333, 1.0, 0.3732], ["N", 0.1667, 0.1667, 0.3732], ["N", 0.3333, 0.5, 0.3732], ["N", 0.5, 0.8333, 0.3732], ["N", 0.5, 0.3333, 0.3732], ["N", 0.6667, 0.6667, 0.3732], ["N", 0.8333, 1.0, 0.3732], ["N", 0.6667, 0.1667, 0.3732], ["N", 0.8333, 0.5, 0.3732], ["N", 0.0, 0.8333, 0.3732], ["N", 1.0, 0.3333, 0.3732], ["H", 0.3333, 1.0, 0.3508], ["H", 0.1667, 0.1667, 0.3508], ["H", 0.3333, 0.5, 0.3508], ["H", 0.5, 0.8333, 0.3508], ["H", 0.6667, 0.6667, 0.3508], ["H", 0.6667, 0.1667, 0.3508], ["H", 0.8333, 0.5, 0.3508], ["H", 0.0, 0.8333, 0.3508], ["H", 1.0, 0.3333, 0.3508], ["Ga", 0.9941, 0.4898, 0.9996], ["Ga", 0.1685, 0.8306, 0.9965], ["Ga", 0.9956, 0.9967, 0.9974], ["Ga", 0.1656, 0.3296, 0.9978], ["Ga", 0.3355, 0.6656, 0.0019], ["Ga", 0.3269, 0.1605, 0.0013], ["Ga", 0.4957, 0.4987, 0.0021], ["Ga", 0.6651, 0.8319, 0.0015], ["Ga", 0.4997, 0.9994, 0.0007], ["Ga", 0.6606, 0.3362, 0.0028], ["Ga", 0.8332, 0.6674, 0.9961], ["Ga", 0.8364, 0.1638, 0.0045], ["N", 0.1629, 0.6601, 0.0125], ["N", 0.3331, 0.997, 0.014], ["N", 0.1601, 0.1603, 0.0134], ["N", 0.3302, 0.4974, 0.015], ["N", 0.5018, 0.8351, 0.0155], ["N", 0.4936, 0.3305, 0.0159], ["N", 0.667, 0.666, 0.013], ["N", 0.8318, 0.9933, 0.0154], ["N", 0.6671, 0.1696, 0.0139], ["N", 0.832, 0.5018, 0.0131], ["N", 0.0004, 0.8319, 0.0115], ["N", 0.002, 0.331, 0.0152], ["Ga", 0.1658, 0.6662, 0.056], ["Ga", 0.3327, 0.9991, 0.0566], ["Ga", 0.1649, 0.1658, 0.0562], ["Ga", 0.3321, 0.499, 0.0571], ["Ga", 0.5005, 0.8338, 0.0576], ["Ga", 0.4985, 0.3327, 0.0579], ["Ga", 0.6676, 0.6667, 0.0564], ["Ga", 0.8339, 0.9983, 0.0576], ["Ga", 0.6661, 0.1668, 0.0572], ["Ga", 0.834, 0.5016, 0.0564], ["Ga", 0.0004, 0.8335, 0.0551], ["Ga", 0.002, 0.3343, 0.0572], ["N", 0.0, 0.5, 0.0709], ["N", 0.1667, 0.8333, 0.0709], ["N", 0.0, 0.0, 0.0709], ["N", 0.1667, 0.3333, 0.0709], ["N", 0.3333, 0.6667, 0.0709], ["N", 0.3333, 0.1667, 0.0709], ["N", 0.5, 0.5, 0.0709], ["N", 0.6667, 0.8333, 0.0709], ["N", 0.5, 0.0, 0.0709], ["N", 0.6667, 0.3333, 0.0709], ["N", 0.8333, 0.6667, 0.0709], ["N", 0.8333, 0.1667, 0.0709], ["Ga", 0.0, 0.5, 0.1138], ["Ga", 0.1667, 0.8333, 0.1138], ["Ga", 0.0, 0.0, 0.1138], ["Ga", 0.1667, 0.3333, 0.1138], ["Ga", 0.3333, 0.6667, 0.1138], ["Ga", 0.3333, 0.1667, 0.1138], ["Ga", 0.5, 0.5, 0.1138], ["Ga", 0.6667, 0.8333, 0.1138], ["Ga", 0.5, 0.0, 0.1138], ["Ga", 0.6667, 0.3333, 0.1138], ["Ga", 0.8333, 0.6667, 0.1138], ["Ga", 0.8333, 0.1667, 0.1138], ["N", 0.1667, 0.6667, 0.1279], ["N", 0.3333, 1.0, 0.1279], ["N", 0.1667, 0.1667, 0.1279], ["N", 0.3333, 0.5, 0.1279], ["N", 0.5, 0.8333, 0.1279], ["N", 0.5, 0.3333, 0.1279], ["N", 0.6667, 0.6667, 0.1279], ["N", 0.8333, 1.0, 0.1279], ["N", 0.6667, 0.1667, 0.1279], ["N", 0.8333, 0.5, 0.1279], ["N", 0.0, 0.8333, 0.1279], ["N", 1.0, 0.3333, 0.1279], ["Ga", 0.1667, 0.6667, 0.1707], ["Ga", 0.3333, 1.0, 0.1707], ["Ga", 0.1667, 0.1667, 0.1707], ["Ga", 0.3333, 0.5, 0.1707], ["Ga", 0.5, 0.8333, 0.1707], ["Ga", 0.5, 0.3333, 0.1707], ["Ga", 0.6667, 0.6667, 0.1707], ["Ga", 0.8333, 1.0, 0.1707], ["Ga", 0.6667, 0.1667, 0.1707], ["Ga", 0.8333, 0.5, 0.1707], ["Ga", 0.0, 0.8333, 0.1707], ["Ga", 1.0, 0.3333, 0.1707], ["N", 0.0, 0.5, 0.1848], ["N", 0.1667, 0.8333, 0.1848], ["N", 0.0, 0.0, 0.1848], ["N", 0.1667, 0.3333, 0.1848], ["N", 0.3333, 0.6667, 0.1848], ["N", 0.3333, 0.1667, 0.1848], ["N", 0.5, 0.5, 0.1848], ["N", 0.6667, 0.8333, 0.1848], ["N", 0.5, 0.0, 0.1848], ["N", 0.6667, 0.3333, 0.1848], ["N", 0.8333, 0.6667, 0.1848], ["N", 0.8333, 0.1667, 0.1848], ["Ga", 0.0, 0.5, 0.2277], ["Ga", 0.1667, 0.8333, 0.2277], ["Ga", 0.0, 0.0, 0.2277], ["Ga", 0.1667, 0.3333, 0.2277], ["Ga", 0.3333, 0.6667, 0.2277], ["Ga", 0.3333, 0.1667, 0.2277], ["Ga", 0.5, 0.5, 0.2277], ["Ga", 0.6667, 0.8333, 0.2277], ["Ga", 0.5, 0.0, 0.2277], ["Ga", 0.6667, 0.3333, 0.2277], ["Ga", 0.8333, 0.6667, 0.2277], ["Ga", 0.8333, 0.1667, 0.2277], ["N", 0.1667, 0.6667, 0.2417], ["N", 0.3333, 1.0, 0.2417], ["N", 0.1667, 0.1667, 0.2417], ["N", 0.3333, 0.5, 0.2417], ["N", 0.5, 0.8333, 0.2417], ["N", 0.5, 0.3333, 0.2417], ["N", 0.6667, 0.6667, 0.2417], ["N", 0.8333, 1.0, 0.2417], ["N", 0.6667, 0.1667, 0.2417], ["N", 0.8333, 0.5, 0.2417], ["N", 0.0, 0.8333, 0.2417], ["N", 1.0, 0.3333, 0.2417], ["H", 0.3333, 1.0, 0.264], ["H", 0.1667, 0.1667, 0.264], ["H", 0.3333, 0.5, 0.264], ["H", 0.5, 0.8333, 0.264], ["H", 0.6667, 0.6667, 0.264], ["H", 0.6667, 0.1667, 0.264], ["H", 0.8333, 0.5, 0.264], ["H", 0.0, 0.8333, 0.264], ["H", 1.0, 0.3333, 0.264], ["O", 0.1557, 0.332, 0.782], ["Si", 0.163, 0.6868, 0.6643], ["Si", 0.4723, 0.0965, 0.8827], ["Si", 0.0897, 0.924, 0.7623], ["Si", 0.6621, 0.5686, 0.6726], ["O", 0.8157, 0.1491, 0.6533], ["O", 0.2787, 0.4941, 0.8509], ["O", 0.9866, 0.618, 0.9261], ["O", 0.4642, 0.5541, 0.892], ["O", 0.3961, 0.5765, 0.7666], ["O", 0.2956, 0.6715, 0.6528], ["Dy", 0.9787, 0.154, 0.6846], ["O", 0.3424, 0.18, 0.961], ["O", 0.7962, 0.0473, 0.9134], ["Si", 0.2356, 0.4456, 0.7574], ["Dy", 0.7229, 0.8064, 0.8377], ["Dy", 0.7765, 0.1556, 0.8726], ["O", 0.6796, 0.307, 0.6539], ["O", 0.1588, 0.3175, 0.658], ["Si", 0.0168, 0.828, 0.8724], ["O", 0.2048, 0.063, 0.7785], ["O", 0.6712, 0.8619, 0.9569], ["O", 0.4022, 0.6868, 0.7128], ["O", 0.4434, 0.3235, 0.9162], ["O", 0.7566, 0.332, 0.8451], ["Dy", 0.97, 0.1905, 0.8042], ["O", 0.8075, 0.6192, 0.6539], ["O", 0.4021, 0.6893, 0.9636], ["O", 0.8159, 0.6697, 0.9564], ["O", 0.9932, 0.3451, 0.6985], ["O", 0.1611, 0.5437, 0.9194], ["Si", 0.5585, 0.6722, 0.7745], ["O", 0.3211, 0.7649, 0.7894], ["Dy", 0.8577, 0.4324, 0.6934], ["O", 0.1943, 0.2953, 0.8921], ["O", 0.1652, 0.6775, 0.6988], ["O", 0.5973, 0.7916, 0.7988], ["O", 0.6159, 0.1975, 0.9004], ["O", 0.6765, 0.0233, 0.7006], ["O", 0.8805, 0.9532, 0.7161], ["Dy", 0.2805, 0.1238, 0.8264], ["O", 0.4842, 0.4685, 0.9622], ["Si", 0.5395, 0.2612, 0.6744], ["Dy", 0.2306, 0.7808, 0.9162], ["Dy", 0.2964, 0.7632, 0.7394], ["O", 0.9301, 0.8928, 0.7696], ["O", 0.9507, 0.8133, 0.9064], ["O", 0.8291, 0.1343, 0.9649], ["O", 0.6181, 0.5696, 0.7825], ["Si", 0.478, 0.3264, 0.9503], ["O", 0.1996, 0.8346, 0.9583], ["O", 0.1273, 0.944, 0.7274], ["Si", 0.9994, 0.478, 0.9285], ["Si", 0.1608, 0.3306, 0.8596], ["O", 0.0093, 0.3245, 0.8553], ["O", 0.4759, 0.3254, 0.8168], ["O", 0.4255, 0.9914, 0.747], ["Dy", 0.4986, 0.9163, 0.8185], ["O", 0.4493, 0.8113, 0.9151], ["O", 0.2684, 0.9119, 0.8229], ["O", 0.3447, 0.0031, 0.9047], ["O", 0.7898, 0.0315, 0.8366], ["Dy", 0.2306, 0.1253, 0.9088], ["Si", 0.6623, 0.0261, 0.6651], ["Dy", 0.2175, 0.487, 0.6928], ["Si", 0.8265, 0.9287, 0.7499], ["O", 0.1488, 0.5299, 0.7498], ["O", 0.1463, 0.8182, 0.654], ["O", 0.3954, 0.2063, 0.6565], ["O", 0.2516, 0.3735, 0.7274], ["O", 0.0866, 0.7257, 0.8736], ["O", 0.9397, 0.4199, 0.9614], ["O", 0.1478, 0.2159, 0.8356], ["Si", 0.8639, 0.661, 0.9235], ["O", 0.5263, 0.1743, 0.7034], ["O", 0.726, 0.4223, 0.7934], ["O", 0.4961, 0.7641, 0.8529], ["O", 0.5017, 0.31, 0.7595], ["O", 0.6289, 0.1414, 0.7977], ["O", 0.5339, 0.0327, 0.8592], ["Dy", 0.7247, 0.2241, 0.9401], ["O", 0.6562, 0.8787, 0.6543], ["O", 0.6038, 0.4205, 0.6891], ["O", 0.955, 0.9914, 0.9569], ["O", 0.8183, 0.0584, 0.7637], ["Dy", 0.5692, 0.4268, 0.8747], ["O", 0.5247, 0.0207, 0.6528], ["Si", 0.1905, 0.774, 0.8027], ["O", 0.892, 0.3567, 0.9067], ["Dy", 0.9806, 0.5119, 0.853], ["O", 0.9865, 0.9799, 0.6584], ["O", 0.065, 0.6243, 0.8136], ["O", 0.6199, 0.3251, 0.9615], ["Dy", 0.3222, 0.4876, 0.9298], ["O", 0.6654, 0.7851, 0.7481], ["Dy", 0.9612, 0.8083, 0.6935], ["Si", 0.5667, 0.4031, 0.7881], ["O", 0.5296, 0.9881, 0.9606], ["O", 0.5337, 0.5639, 0.6545], ["O", 0.1299, 0.9936, 0.8697], ["Dy", 0.6554, 0.1277, 0.7439], ["O", 0.022, 0.54, 0.6536], ["O", 0.8973, 0.3388, 0.7989], ["O", 0.8968, 0.7757, 0.8478], ["O", 0.7243, 0.6875, 0.6972], ["Dy", 0.3573, 0.1376, 0.7356], ["Si", 0.8257, 0.008, 0.9455], ["Dy", 0.6067, 0.7897, 0.7], ["O", 0.9207, 0.6179, 0.7202], ["Dy", 0.9397, 0.5171, 0.7624], ["O", 0.5648, 0.5799, 0.8434], ["Si", 0.4441, 0.6024, 0.8597], ["Si", 0.7401, 0.296, 0.8097], ["O", 0.1775, 0.3354, 0.959], ["Si", 0.5092, 0.8398, 0.9472], ["O", 0.7979, 0.34, 0.7372], ["O", 0.1055, 0.7887, 0.7728], ["O", 0.747, 0.5485, 0.9019], ["O", 0.4124, 0.1918, 0.8677]]}, "definitions": "The barrier for holes is the channel's valence edge less the insulator's, and that for electrons is the insulator's conduction edge less the channel's. By our own rule, the glass's valence edge passes over one filled level for every 20 anions, which in oxides usually puts it 0.2 to 0.7 eV under the highest, and with nitrogen can put it further. Its conduction edge passes over up to as many empty levels that are spread over fewer than ten atoms.", "run_times": ["r²SCAN and HSE06 on the channel's crystal in our DFT code (4 atoms): 11 s on 16 vCPUs (Intel Xeon).", "melt, quench and vibrations of the glass with PET-MAD, 6 runs (110 atoms): 1,764 to 3,794 s each on 4 vCPUs (AMD EPYC).", "r²SCAN relaxation of the glass in our DFT code, 6 runs (110 atoms): 126 to 556 s each on 16 vCPUs (AMD EPYC, Intel Xeon).", "levels of the glass in our DFT code, once with HSE06 and twice with dielectric-dependent PBE0, 6 runs (110 atoms): 210 to 660 s each on 16 vCPUs (AMD EPYC, Intel Xeon).", "melt and quench of the insulator on the channel with PET-MAD, 10 runs (287 atoms): 1,273 to 1,642 s each on 16 vCPUs (AMD EPYC, Intel Xeon).", "r²SCAN relaxation of the stack in our DFT code, 10 runs (377 atoms): 651 to 1,443 s each on 16 vCPUs (Intel Xeon)."]}